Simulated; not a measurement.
{"formula": "ScPO4", "space_group": "I4_1/amd", "property": "the optical frequencies, with the atoms that move in each", "method": {"name": "lattice dynamics at Γ, starting from the crystal as relaxed in PBE+D3", "program": "our DFT code", "run_in": "PBE+D3", "as_run": ["Our DFT code calculated the vibrations at Γ by perturbation theory in PBE+D3, for the relaxed crystal."], "in_general": "The harmonic frequencies at the zone centre of the primitive cell are calculated in the ground state's own method and magnetic order, for a metal or an insulator. They leave out the longitudinal shift, anharmonicity and the rest of the zone, so they can't show that a crystal is stable. Against 15 or more crystals' measurements, r²SCAN's and HSE06's highest frequency was typically 2 or 3% off, more if soft. Our DFT code gives the force constants, or VASP the forces on displaced atoms, from which our own scripts take them. The scripts impose the crystal's symmetry and the acoustic sum rule, and find the modes."}, "notes": ["Our DFT code calculated the vibrations at Γ by perturbation theory in PBE+D3, for the relaxed crystal."], "values": {"lowest_optical_vibration_at_Γ_in_cm⁻¹": 114, "highest_vibration_at_Γ_without_the_longitudinal_shift_in_cm⁻¹": 1050}, "structure": {"origin_choice": 2, "cell": {"a": 6.604, "c": 5.811}, "sites": [["Sc", "4a", 0, 0.75, 0.125], ["P", "4b", 0, 0.25, 0.375], ["O", "16h", 0, 0.0692, 0.2054]], "relaxed_in": "PBE+D3", "starting_structure": "a measured one from the Crystallography Open Database"}, "notes_on_the_results": {"notes": ["Optical vibrations at Γ in cm⁻¹, each with the element that has the largest share of its kinetic energy: 114 (100% O), 177 (×2, 89% O), 223 (×2, 52% Sc), 233 (88% Sc), 248 (100% O), 264 (×2, 64% Sc), 301 (100% O), 314 (59% Sc), 319 (×2, 47% O), 338 (64% O), 343 (×2, 96% O), 412 (100% O), 453 (100% O), 478 (×2, 69% O), 544 (100% O), 562 (×2, 76% O), 619 (58% O), 639 (69% O), 957 (×2, 59% O), 968 (100% O), 989 (100% O), 1002 (×2, 60% O), 1041 (56% O), 1050 (63% O). In a polar crystal these are the transverse frequencies.", "Each element's frequency in cm⁻¹, if one of its atoms moved in every primitive cell, all in step, with the other atoms held, as a root mean square over sites and directions: Sc 271, P 710 and O 585. The root mean square of all the frequencies at Γ, with the three acoustic ones as zero, is 569 cm⁻¹."]}, "run_times": {"this_calculation": ["Our DFT code, PBE+D3 DFPT Γ-point phonons with their ground state (12 atoms, 72 k-points): 30 s on 4 vCPUs (AMD EPYC)."]}}